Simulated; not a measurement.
{"formula": "K4CePu3O12", "space_group": "C2/m", "property": "relaxed structure and formation energy", "method": {"name": "r²SCAN+U (U = 1 eV on Ce and 1 eV on Pu)", "program": "dft", "known_error": "On 18 oxides and halides of Np and Pu in our tests, each left out of the fit of its elements' energies, it missed measured formation enthalpies by 0.04 eV per atom on average, but, partly against estimated enthalpies, it put some halides 0.05 to 0.27 too low."}, "notes": ["A learned potential took the relaxation's first steps, and DFT finished it. No distortion of lower symmetry was looked for, except any that an order of spins or orbitals brings, so the crystal may be unstable against one.", "The values with spin–orbit coupling rest on a further run, with no atom moved and the spins started along c. All the others leave it out.", "The hull is built from a list of measured and predicted phases of these elements, in the same method. Most of those were relaxed by a learned potential and then loosely by DFT, which in a few left the potential's cell as it was.", "The energies of the metals with a U, and of O₂, F₂ and Cl₂, each have a shift that is fitted to measured formation enthalpies.", "The density takes Pu's mass number as 244.", "A label such as K1 counts that element's sites, in the structure's order.", "The formation energy is relative to bcc K, Ce's fitted energy, Pu's fitted energy and O₂'s fitted energy.", "Our list of phases has no other structure of this formula, so none was compared.", "The moments on plutonium are the spins alone, without the orbital moment, which opposes the spin and is usually as large or larger. The real moments on plutonium, and their order, may be quite different, or they may vanish.", "Plutonium has no stable isotope, so this crystal is radioactive.", "The formation energy isn't corrected for spin–orbit coupling.", "In our tests on UO₂, CeO₂ and CeF₃, the gap in r²SCAN+U was about 1 to 3 eV too narrow (against the measured gaps in Chen and Kaltsoyannis, J. Phys. Chem. C 126, 11426, 2022; Lukens et al., Chemical Science, 2023; and Itoh et al., Journal of Luminescence, 2009).", "With spin–orbit coupling a gap in r²SCAN+U is usually too narrow, so it needn't be nearer the real one than the gap without.", "r²SCAN+U can choose the wrong magnetic order, or give one to a crystal that really has none.", "With a U, an order of the f orbitals can distort a crystal far more than it really does."], "caution": "Some of these results are doubtful; see the notes after them.", "structure": {"cell": {"a": 8.566, "b": 12.105, "c": 7.411, "beta": 125.16}, "sites": [["K", "2a", 0, 0, 0], ["K", "2b", 0, 0.5, 0], ["K", "4f", 0.25, 0.25, 0.5], ["Ce", "2c", 0, 0, 0.5], ["Pu", "2d", 0, 0.5, 0.5], ["Pu", "4e", 0.25, 0.25, 0], ["O", "4g", 0, 0.2474, 0], ["O", "4i", 0.266, 0, 0.4916], ["O", "8j", 0.1211, 0.377, 0.7469], ["O", "8j", 0.1307, 0.1279, 0.7555]], "relaxed_in": "r²SCAN+U (U = 1 eV on Ce and 1 eV on Pu)", "before_relaxation": {"source": "a calculated one from the Alexandria database", "space_group": "Im-3m", "cell": {"a": 8.608}, "sites": [["K", "8c", 0.25, 0.25, 0.25], ["Ce", "2a", 0, 0, 0], ["Pu", "6b", 0, 0.5, 0.5], ["O", "12d", 0.25, 0, 0.5], ["O", "12e", 0.2612, 0, 0]]}}, "values": {"formation_energy_eV_per_atom": -2.78, "energy_above_hull_meV_per_atom": 47, "band_gap_eV": 1.27, "density_g_per_cm3": 6.45, "volume_Å3_per_atom": 15.71, "magnetic_order": "antiferromagnetic", "kind_of_order_is_decided_in_this_method": true, "net_moment_μB_per_formula_unit": 0.0, "band_gap_with_spin_orbit_eV": 1.15, "dimensions_of_bonding": 3, "is_polar": false, "nearest_neighbours_Å": {"Pu–O": 1.97, "Ce–O": 2.19, "K–O": 2.98}, "neighbours": {"K1, K2 and K3": "12 O at 2.98 to 3.08 Å [KO₁₂ cuboctahedron]", "Ce": "6 O (4 at 2.19 and 2 at 2.32 Å) [CeO₆ octahedron]", "Pu1": "6 O (2 at 1.97 and 4 at 2.11 Å) [PuO₆ octahedron]", "Pu2": "6 O (2 at 2.09, 2 at 2.14 and 2 at 2.17 Å) [PuO₆ octahedron]", "O1 and O3": "2 Pu at 2.11 to 2.17 Å (178 to 179° apart) and 4 K at 3.00 to 3.06 Å", "O2 and O4": "1 Pu at 1.97 to 2.09 Å, 1 Ce at 2.19 to 2.32 Å and 4 K at 2.98 to 3.08 Å"}, "shortest_distances_of_other_pairs_Å": {"K–Ce": 3.71, "K–Pu": 3.71}, "lowest_mixture_of_other_formulas": [{"formula": "K2PuO4", "space_group": "I4/mmm", "share_of_atoms": 0.7, "formation_energy_eV_per_atom": -2.456, "structure_is_from": "the Materials Project"}, {"formula": "CePuO4", "space_group": "R-3m", "share_of_atoms": 0.3, "formation_energy_eV_per_atom": -3.693, "structure_is_from": "Alexandria"}], "energy_above_that_mixture_meV_per_atom": 47}, "notes_on_the_results": {"notes": ["The crystal's relaxation began in space group Im-3m with 20 atoms in the primitive cell, and didn't keep that symmetry.", "Through its 6 O, Ce shares corners with 6 Pu. Through its 6 O, each Pu shares corners with 2 Ce and 4 Pu (Pu–O–Pu 178 to 179°). That count leaves out K.", "Occupations of the f shells' natural orbitals, out of 1 for each spin, with U = 1 eV on Ce and 1 eV on Pu: Ce, majority 0.13 × 2, 0.08, 0.05, 0.04 × 2, 0.00 and minority 0.11 × 2, 0.08, 0.06, 0.04 × 2, 0.00; Pu2, majority 0.98 × 3, 0.36, 0.30, 0.28, 0.00 and minority 0.24, 0.19, 0.18, 0.08 × 2, 0.07, 0.00; Pu1, majority 0.99, 0.98, 0.53, 0.39, 0.32, 0.21, 0.20 and minority 0.32, 0.23 × 2, 0.16, 0.15, 0.10, 0.00. These 5f orbitals are found without spin–orbit coupling, which would mix them, so the real states are combinations of them.", "The electrons with a U may settle in several states, and this is the lowest that a search found in this cell. The orbitals with a U have less symmetry than the starting structure, and the atoms were free to follow.", "Whether the band gap is direct is left open, since the calculated cell, of 40 atoms, is nearly 8 copies of a smaller one, whose bands it folds together.", "Its band edges weren't searched for again with spin–orbit coupling, so its gap with that may be too wide."]}, "run_times": {"relaxation_and_ground_state": ["The learned potential PET-OMat, first guess at the structure, which DFT may not use (20 atoms): 10 s on 4 vCPUs (AMD EPYC).", "r²SCAN+U single point, 12 runs (20 atoms): from 27 s to 7.6 min (both of those: 3×3×3 k-mesh, spin-polarised) on 4 vCPUs (Intel Xeon), summing to 28 min.", "r²SCAN+U single point, 13 runs (spin-polarised): from 24 s (20 atoms, 3×3×3 k-mesh) to 3.8 min (40 atoms, 12 k-points, light settings) on 16 vCPUs (Intel Xeon), summing to 25 min.", "r²SCAN+U search for the lowest filling of the orbitals, 3 runs (spin-polarised, light settings): from 4.0 min (40 atoms, 4 k-points) to 14 min (20 atoms, 8 k-points) on 4 vCPUs (Intel Xeon), summing to 25 min.", "r²SCAN+U relaxation, 6 runs (spin-polarised): from 4.7 min (40 atoms, 16 k-points, 4 steps) to 18 min (20 atoms, 60 k-points, 17 steps) on 16 vCPUs (Intel Xeon), summing to 62 min.", "r²SCAN+U single point with band energies, 3 runs (40 atoms, spin-polarised): from 63 s (12 k-points, bands at 11 k-points) to 3.5 min (54 k-points, bands at 11 k-points) on 16 vCPUs (Intel Xeon), summing to 7.9 min.", "r²SCAN+U+SOC single point with band energies (40 atoms, 12 k-points, bands at 11 k-points): 20 min on 16 vCPUs (Intel Xeon).", "Together these used 34 vCPU-hours."]}}